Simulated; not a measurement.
{"formula": "Cu2HgGeTe2Se2", "space_group": "C2", "property": "quasiparticle band gap", "method": {"name": "G₀W₀ from HSE06 with the DFT code's correction for the incomplete basis, without phonons or spin–orbit coupling", "program": "The DFT code, with the basis correction from", "known_error": "In our tests on 40 compounds of Cu, G₀W₀ from HSE06 with the basis correction and the self-energy's diagonal alone missed 27 measured band gaps by 0.2 eV on average (by 5% in the median) and by 0.9 at worst, and was too wide in 20 and too narrow in 7. It lay from 0.15 eV above to 0.96 eV above the 13 measured optical gaps, which excitons can lower, and differed from them by 14% in the median. Spin–orbit coupling was included in 1 of those tests."}, "notes": ["Spin–orbit coupling on Hg and Te can narrow the gap by tenths of an eV or more where their p or d states form a band edge, above all a degenerate one.", "The remaining notes are on the crystal's structure and ground state.", "r²SCAN+rVV10 puts Cu's and Ag's filled d levels too high, so such a compound's gap is typically 0.6 to 1.1 eV too narrow, and can close."], "values": {"band_gap_eV": 0.54, "gap_type": "direct", "valence_top_at": "Γ", "conduction_bottom_at": "Γ", "least_direct_gap_eV": 0.54, "numerical_error_eV": 0.25, "quasiparticle_weight_at_valence_top": 0.72, "quasiparticle_weight_at_conduction_bottom": 0.75, "gap_between_the_same_states_in_HSE06_eV": 0.42, "gap_between_the_same_states_with_bare_exchange_eV": 5.9, "band_gap_with_spin_orbit_eV": null}, "structure": {"cell": {"a": 12.838, "b": 5.965, "c": 5.95, "beta": 116.75}, "sites": [["Cu", "4c", 0.2498, 0, 0.2773], ["Hg", "2a", 0, 0.5035, 0], ["Ge", "2b", 0, 0.0315, 0.5], ["Te", "4c", 0.1416, 0.7773, 0.8699], ["Se", "4c", 0.134, 0.2424, 0.3976]], "relaxed_in": "r²SCAN+rVV10", "starting_structure": "a calculated one from the Open Quantum Materials Database"}, "ground_state": {"method": "r²SCAN+rVV10", "program": "dft", "energy_above_hull_meV_per_atom": 20, "band_gap_eV": 0.0, "band_gap_with_spin_orbit_eV": 0.0, "magnetic_order": "none"}, "notes_on_the_results": {"notes": ["On 64 k-points, with the screening and the empty bands cut off at 100 eV, G₀W₀'s gap is an unconverged 0.30 eV between the final edge states. Extrapolating the mesh, from 32 and 64 points, changes that by +0.05 eV. The DFT code's own correction for the incomplete basis, taken from two further runs on that finer mesh, one without it and one with it and with the program's own choice of bands and screening cutoff, changes it by +0.19 eV. The numerical error is about ±0.25 eV, mostly from the basis. The basis's share of that error isn't measured for this crystal, but is taken as 40% of the correction, and at least 0.25 eV.", "The compact d levels of Cu converge very slowly with the basis in GW, so where they form a band edge, the gap rests on the DFT code's correction for that basis, and may be off by a few tenths of an eV.", "The gap with spin–orbit coupling isn't given. The coupling's effect is taken from r²SCAN's band edges, and without a hybrid the crystal has hardly any gap.", "As is usual, this G₀W₀ takes only the self-energy's diagonal, and linearises the quasiparticle equation. The weights Z are from the runs without the basis correction.", "The DFT code gives the quasiparticle levels and their correction for the basis, and our own scripts extrapolate them in k-points and interpolate them onto a denser mesh of k-points."]}, "run_times": {"this_property": ["G₀W₀@HSE06 quasiparticle energies with their ground state (8 atoms, 32 k-points, 530 bands, 100 eV screening cutoff): 60 s on 16 vCPUs (AMD EPYC).", "G₀W₀@HSE06 quasiparticle energies with their ground state (8 atoms, 4×4×4 k-mesh, 530 bands, 100 eV screening cutoff): 53 s on 60 vCPUs (AMD EPYC).", "G₀W₀@HSE06 quasiparticle energies without the basis correction, with their ground state (8 atoms, 4×4×4 k-mesh, 530 bands, 100 eV screening cutoff): 5.7 min on 4 vCPUs (Intel Xeon).", "G₀W₀@HSE06 quasiparticle energies with the basis correction, with their ground state (8 atoms, 4×4×4 k-mesh, 345 bands, 100 eV screening cutoff): 6.2 min on 4 vCPUs (Intel Xeon).", "r²SCAN single point (8 atoms, 48 k-points): 11 s on 4 vCPUs (AMD EPYC).", "r²SCAN single point (8 atoms, 432 k-points): 17 s on 16 vCPUs (AMD EPYC).", "r²SCAN single point with band energies (8 atoms, 216 k-points, bands at 282 k-points): 35 s on 16 vCPUs (AMD EPYC).", "r²SCAN single point with band energies, 2 runs (8 atoms, 216 k-points): 27 s (bands at 5 k-points) and 29 s (bands at 15 k-points) on 4 vCPUs (AMD EPYC).", "Together these used 2.2 vCPU-hours."]}}